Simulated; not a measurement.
{"formula": "BaCdNiF6", "space_group": "P-31c", "property": "refractive index and optical absorption", "method": {"name": "r²SCAN+U by independent particles, moved to HSE06's gap, without excitons, local fields, phonons or spin–orbit coupling", "program": "dft", "known_error": "We have no test on magnets, and in our tests on 54 other crystals with direct gaps over 1.2 eV, it missed the refractive index measured below the gap by 3% on average."}, "notes": ["In a magnet one shift for all transitions is crude, and those within an ion's own shell, which colour many such crystals, are missing.", "The onsets share the error of HSE06's gap. In our tests on 44 magnetic insulators of 3d metals, HSE06 missed the measured gap, mostly an edge of absorption, by 0.7 eV on average, and was usually too wide.", "The remaining notes are on the crystal's structure and ground state.", "In our tests on five chlorides and bromides, the gap in r²SCAN with a U was up to 1.5 eV too narrow. We have tested no fluoride, whose gap may be several eV too narrow.", "r²SCAN+U can choose the wrong magnetic order, or give one to a crystal that really has none."], "caution": "The crystal's structure or ground state is in some doubt; see the notes after the results.", "values": {"refractive_index_at_long_wavelengths": 1.5, "electronic_permittivity": 2.24, "refractive_index_at_589_nm": 1.51, "refractive_index_at_589_nm_by_polarisation": {"across c": 1.51, "along c": 1.5}, "birefringence_at_long_wavelengths": 0.009, "birefringence_at_589_nm": 0.01, "abbe_number": 71, "onset_of_direct_absorption_at_1_per_μm_eV": 6.4, "onset_above_band_gap_eV": 0.85, "onset_of_direct_absorption_at_10_per_μm_eV": 7.48, "direct_absorption_at_589_nm_per_μm": 0, "efficiency_of_an_ideal_solar_cell_0.5_μm_thick_by_direct_absorption_percent": 0.0}, "structure": {"cell": {"a": 5.6, "c": 11.032}, "sites": [["Ba", "2b", 0, 0, 0], ["Cd", "2c", "1/3", "2/3", 0.25], ["Ni", "2d", "2/3", "1/3", 0.25], ["F", "12i", 0.0285, 0.3815, 0.6456]], "relaxed_in": "r²SCAN+U (U = 2.4 eV on Ni)", "starting_structure": "a calculated one from the Alexandria database"}, "ground_state": {"method": "r²SCAN+U", "program": "dft", "energy_above_hull_meV_per_atom": 51, "magnetic_order": "ferromagnetic", "kind_of_order_is_decided_in_this_method": false}, "notes_on_the_results": {"notes": ["Every transition is moved up by 0.89 eV, which makes the least direct gap 5.61 eV, as in HSE06. The band gap in HSE06 is 5.55 eV, and without a phonon or the flip of a spin nothing is absorbed between the two.", "The transition across r²SCAN+U's least direct gap, at Γ, is forbidden or nearly so: its Kane energy 2|p|²/m is under 0.01 eV. The first transition at that point whose mean Kane energy is 1 eV or more lies 1.76 eV higher.", "Direct absorption that is under 1 per μm, but can still matter in a thick piece, begins at the least direct gap of 5.61 eV.", "The polarisations' onsets lie close together: their spread, from where one reaches 1 per μm to where all do, is 0.01 eV.", "Up to 13 eV, the mean ε₂, smoothed by 0.1 eV, has peaks of 2.0 at 9.1 eV and 1.6 at 11.9 eV.", "The remaining notes are on the crystal's structure and ground state.", "The magnetic order is undecided, since the lowest states are too close to rank with confidence."]}, "run_times": {"this_property": ["HSE06 single point with band energies (18 atoms, 32 k-points, bands at 1 k-point, spin-polarised): 68 s on 16 vCPUs (Intel Xeon).", "r²SCAN+U single point with independent-particle optics (18 atoms, 196 k-points, 173 bands, k·p interpolation between the k-points, spin-polarised): 56 s on 16 vCPUs (Intel Xeon).", "r²SCAN+U single point with independent-particle optics (18 atoms, 196 k-points, 1 k-point for the optics, 58 empty bands, spin-polarised): 37 s on 16 vCPUs (Intel Xeon).", "Together these used 43 vCPU-minutes."]}}